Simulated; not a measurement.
{"formula": "YZr2Cu9", "space_group": "R-3m", "property": "Bader charges", "method": {"name": "r²SCAN, with Bader's analysis of the density", "program": "our DFT code", "known_error": "In our tests on over 100 crystals, our DFT code's and VASP's mean charges of an element differed by 0.01 e in the median, and by about 0.3 e at most, in perchlorates, where our DFT code's match a calculation with all the electrons."}, "notes": ["Sites are numbered by element in the order of the structure's list, and are given only where an element's atoms differ by 0.05 e or more.", "A Bader charge is not an oxidation state: in a salt it's usually smaller, and in an alloy it also counts how the atoms share the space.", "Our own script averages the atoms' charges, and gives any maximum of the density on a bond between two like atoms of a non-metal or metalloid to those atoms.", "Electrons between the atoms, as in an electride, count as an atom's unless the density has a maximum there.", "The remaining notes are on the crystal's structure and ground state.", "r²SCAN can give a metal moments that are too large, or that the real one lacks, and can choose the wrong order."], "caution": "The crystal's structure or ground state is in some doubt; see the notes after the results.", "values": {"mean_charges_e": {"Y": 1.73, "Zr": 1.26, "Cu": -0.47}, "charges_of_unlike_sites_e": {"Cu1": -0.58, "Cu2": -0.38, "Cu3": -0.49}, "mean_basin_volumes_Å3": {"Y": 15.0, "Zr": 15.7, "Cu": 14.5}}, "structure": {"cell": {"a": 5.011, "c": 24.41}, "sites": [["Y", "3a", 0, 0, 0], ["Zr", "6c", 0, 0, 0.1444], ["Cu", "3b", 0, 0, 0.5], ["Cu", "6c", 0, 0, 0.3325], ["Cu", "18h", 0.1663, 0.8337, 0.2496]], "relaxed_in": "r²SCAN", "starting_structure": "a calculated one from the Alexandria database"}, "ground_state": {"method": "r²SCAN", "program": "our DFT code", "energy_above_hull_meV_per_atom": 45, "magnetic_order": "antiferromagnetic", "kind_of_order_is_decided_in_this_method": false}, "notes_on_the_results": {"notes": ["The remaining notes are on the crystal's structure and ground state.", "The magnetic order is undecided, since the lowest states are too close to rank with confidence."]}, "run_times": {"this_property": ["Our DFT code, r²SCAN single point with Bader charges (24 atoms, 256 k-points, spin-polarised): 3.9 min on 16 vCPUs (Intel Xeon)."]}}